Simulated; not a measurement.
{"formula": "Am(H2SO4)2(HSO4)2", "space_group": "P-1", "property": "electric field gradients and quadrupole couplings", "method": {"name": "r²SCAN+rVV10", "program": "dft", "known_error": "In our tests on 74 crystals, none a known magnet or with a U, 83 quadrupole couplings lay typically 10% from the measured ones, but small ones can be far off, and in four salts with nearly degenerate d orbitals Fe's Mössbauer splittings were mostly 1.6 to 3 times too large."}, "notes": ["The gradients are for atoms at rest. Vzz is the tensor's principal value of largest size. A coupling is the size of eQVzz/h, for the isotope's tabulated quadrupole moment Q (Stone, IAEA, INDC(NDS)-0833, 2021). A site's number counts its element's sites in the structure's order.", "Spin–orbit coupling is left out, which can move the gradients at and beside Am. In our tests it moved some heavy elements' by next to nothing, and Bi's in Bi₂Se₃ by over half.", "The gradients are those of the magnetic state, whose order, uneven filling of the orbitals or slight distortion can give a site a gradient or an asymmetry that the structure's symmetry forbids. Where it makes a site's atoms differ, the largest is given. An NQR line leaves out the hyperfine field of that order, which would split it.", "Our tests had no ²H. Where water or a CH₃, NH₃ or NH₄ group turns, a measured coupling is an average, and can be far smaller.", "The remaining notes are on the crystal's structure and ground state.", "Nearly all the compounds of Am from which the hull is built are copies of like elements' compounds, so a missing competing phase is likelier than usual.", "A partly filled 5f shell has several states in r²SCAN, and a calculation can end in one that is up to 0.1 eV per atom above the lowest, with another gap and another ranking of the magnetic orders. In our tests against measurement, r²SCAN bound trivalent americium too weakly, by about 0.8 eV for each Am atom, and tetravalent by 0.4. So it can make americium divalent where it really isn't.", "The ground state's moments on americium are the spins alone, without the orbital moments that spin–orbit coupling brings. In trivalent americium, the usual kind, the orbital moment cancels the spin, so americium may really have no moment.", "r²SCAN puts the filled 5f levels of americium too high and the empty ones too low, so the real gap may be much wider than r²SCAN's, as it was by 1.5 to 2 eV in our tests of three dioxides.", "With spin–orbit coupling a gap in r²SCAN+rVV10 is usually too narrow, so it needn't be nearer the real one than the gap without.", "r²SCAN+rVV10 can choose the wrong magnetic order, or give one to a crystal that really has none."], "caution": "Some of these results are doubtful; see the notes after them.", "structure": {"cell": {"a": 4.783, "b": 8.197, "c": 8.593, "alpha": 89.56, "beta": 72.91, "gamma": 77.71}, "sites": [["Am", "1a", 0, 0, 0], ["H", "2i", 0.265, 0.04, 0.4128], ["H", "2i", 0.3115, 0.4656, 0.6431], ["H", "2i", 0.3192, 0.5391, 0.1994], ["S", "2i", 0.0795, 0.3421, 0.2621], ["S", "2i", 0.5178, 0.8231, 0.2645], ["O", "2i", 0.0566, 0.7407, 0.8339], ["O", "2i", 0.163, 0.5472, 0.5995], ["O", "2i", 0.2339, 0.4622, 0.1448], ["O", "2i", 0.2848, 0.2392, 0.3348], ["O", "2i", 0.1835, 0.1613, 0.7382], ["O", "2i", 0.2867, 0.9176, 0.4222], ["O", "2i", 0.4407, 0.896, 0.1226], ["O", "2i", 0.4796, 0.6501, 0.2828]], "relaxed_in": "r²SCAN+rVV10", "starting_structure": "a guess, made by putting other elements into another crystal's structure, with its cell estimated from like compounds, by learned potentials and a fit to DFT's volumes"}, "values": {"sites": {"Am": {"Vzz_1e21_V_per_m2": null}, "H1": {"Vzz_1e21_V_per_m2": 3.14, "asymmetry": 0.14, "isotope": "2H", "quadrupole_coupling_size_MHz": 0.217, "highest_NQR_line_MHz": 0.17}, "H2": {"Vzz_1e21_V_per_m2": 2.2, "asymmetry": 0.15, "isotope": "2H", "quadrupole_coupling_size_MHz": 0.152, "highest_NQR_line_MHz": 0.12}, "H3": {"Vzz_1e21_V_per_m2": 2.68, "asymmetry": 0.15, "isotope": "2H", "quadrupole_coupling_size_MHz": 0.185, "highest_NQR_line_MHz": 0.146}, "S1": {"Vzz_1e21_V_per_m2": 4.63, "asymmetry": 0.94, "isotope": "33S", "quadrupole_coupling_size_MHz": 7.77, "highest_NQR_line_MHz": 4.42}, "S2": {"Vzz_1e21_V_per_m2": 3.77, "asymmetry": 0.51, "isotope": "33S", "quadrupole_coupling_size_MHz": 6.33, "highest_NQR_line_MHz": 3.3}, "O1": {"Vzz_1e21_V_per_m2": 13.0, "asymmetry": 0.03, "Vzz_axis": "towards a neighbouring S", "isotope": "17O", "quadrupole_coupling_size_MHz": 8.04, "highest_NQR_line_MHz": 2.41}, "O2": {"Vzz_1e21_V_per_m2": 14.8, "asymmetry": 0.72, "Vzz_axis": "at 50° to the line to its nearest atom, an H", "isotope": "17O", "quadrupole_coupling_size_MHz": 9.17, "highest_NQR_line_MHz": 2.54}, "O3": {"Vzz_1e21_V_per_m2": 15.1, "asymmetry": 0.78, "Vzz_axis": "at 48° to the line to its nearest atom, an H", "isotope": "17O", "quadrupole_coupling_size_MHz": 9.33, "highest_NQR_line_MHz": 2.56}, "O4": {"Vzz_1e21_V_per_m2": 12.7, "asymmetry": 0.1, "Vzz_axis": "towards a neighbouring S", "isotope": "17O", "quadrupole_coupling_size_MHz": 7.88, "highest_NQR_line_MHz": 2.36}, "O5": {"Vzz_1e21_V_per_m2": 12.5, "asymmetry": 0.03, "Vzz_axis": "towards a neighbouring S", "isotope": "17O", "quadrupole_coupling_size_MHz": 7.74, "highest_NQR_line_MHz": 2.32}, "O6": {"Vzz_1e21_V_per_m2": 15.1, "asymmetry": 0.95, "Vzz_axis": "at 47° to the line to its nearest atom, an H", "isotope": "17O", "quadrupole_coupling_size_MHz": 9.33, "highest_NQR_line_MHz": 2.49}, "O7": {"Vzz_1e21_V_per_m2": 13.0, "asymmetry": 0.02, "Vzz_axis": "towards a neighbouring S", "isotope": "17O", "quadrupole_coupling_size_MHz": 8.02, "highest_NQR_line_MHz": 2.41}, "O8": {"Vzz_1e21_V_per_m2": 13.7, "asymmetry": 0.26, "Vzz_axis": "towards a neighbouring S", "isotope": "17O", "quadrupole_coupling_size_MHz": 8.48, "highest_NQR_line_MHz": 2.51}}}, "ground_state": {"method": "r²SCAN+rVV10", "program": "dft", "energy_above_hull_meV_per_atom": 73, "magnetic_order": "ferromagnetic", "kind_of_order_is_decided_in_this_method": false}, "notes_on_the_results": {"notes": ["In 10²¹ V/m², Vzz comes out as +32.0 (asymmetry 0.52) at Am. That isn't given as a value, since the f shell may be partly filled, and this calculation can't be relied on for which of its orbitals are filled.", "By Löwdin's projections, O2's p orbital along the axis of Vzz holds 1.39 electrons, and the two across it 1.78 each on average; O3's p orbital along the axis of Vzz holds 1.38 electrons, and the two across it 1.79 each on average; O6's p orbital along the axis of Vzz holds 1.38 electrons, and the two across it 1.79 each on average. These counts move charge from anions to cations, so they compare only between sites with like neighbours, and to about 0.03 electron. In our tests such counts followed large changes of a gradient, but not always those of about 10%.", "Where the asymmetry is near 1, Vzz's sign and axis say little.", "The remaining notes are on the crystal's structure and ground state.", "The crystal's relaxation moved far from the starting structure.", "The magnetic order is undecided, since the lowest states are too close to rank with confidence.", "The gap depends on the order: in r²SCAN+rVV10 and on the same k-points, another state, with opposed spins and no net moment, has a gap that is 0.10 eV wider."]}, "run_times": {"this_property": ["r²SCAN+rVV10 single point with electric field gradients (27 atoms, 144 k-points, spin-polarised): 30 s on 16 vCPUs (AMD EPYC).", "r²SCAN+rVV10 single point (27 atoms, 144 k-points, spin-polarised): 83 s on 16 vCPUs (Intel Xeon).", "Together these used 30 vCPU-minutes."]}}